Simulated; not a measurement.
{"formula": "Cu2InAlSe4", "space_group": "I-42m", "property": "point defect", "of": {"defect": "N on Se's site"}, "method": {"name": "DD-RSH-CAM supercell at one k-point, with the atoms held where r²SCAN left them after a search in PBEsol, and corrected for its size", "program": "VASP 6.6.1, with our DFT code for the band gap and the permittivities, and pydefect 0.10.1 for the correction", "known_error": "Four deep acceptors' levels were 0.4 to 1.2 eV deeper than measured."}, "notes": ["Those differ slightly, which adds to the error of any difference between the runs, and can by itself fail a check.", "Charges from +1 to −1 were calculated, in a supercell of 48 atoms whose images lie 10.6 Å apart. There, at one mean-value k-point, away from Γ, VASP relaxed eight defect structures with PBEsol, and then, with r²SCAN, the best at each charge that the defect held. A relaxation stops, often at its first step in the second functional, once it is predicted to gain under 4 meV more in the first or 8 meV in the second, and that gain is counted. One that runs out of steps may have up to 50 meV left. The size correction (after Kumagai and Oba) uses a static permittivity of 9.9 to 10.8 by axis, from our DFT code's perturbation theory with r²SCAN. That functional gives this crystal a direct gap of only 0.43 eV, so the permittivity is a rough one, from a coarse k-mesh that avoids the points of high symmetry.", "Only the nearest neighbours are listed, so longer bonds may be left out.", "The remaining notes are on the crystal's structure and ground state.", "r²SCAN puts Cu's and Ag's filled d levels too high, so such a compound's gap is typically 0.6 to 1.1 eV too narrow, and can close."], "caution": "Some of these results are doubtful; see the notes after them.", "values": {"host_band_gap_eV": 1.69, "stable_charges": [0, -1], "transition_levels": [{"charges": "0/-1", "above_valence_band_eV": 1.02, "below_conduction_band_eV": 0.68}]}, "structure": {"cell": {"a": 5.694, "c": 11.354}, "sites": [["Cu", "4d", 0, 0.5, 0.25], ["In", "2a", 0, 0, 0], ["Al", "2b", 0, 0, 0.5], ["Se", "8i", 0.2341, 0.2341, 0.3673]], "relaxed_in": "r²SCAN", "starting_structure": "a calculated one from the Alexandria database"}, "ground_state": {"method": "r²SCAN", "program": "our DFT code", "energy_above_hull_meV_per_atom": 5, "magnetic_order": "none"}, "notes_on_the_results": {"notes": ["VASP then ran DD-RSH-CAM on two of the defect's structures and on the perfect cell, with the atoms held. Those are the states that were stable in r²SCAN or might become so, and the hybrid hasn't tested any other charge. The valence-band top is the perfect cell's highest level, moved by r²SCAN's step from its k-point to the true top, and the gap of 1.7 eV is DD-RSH-CAM's by our DFT code. DD-RSH-CAM's share of exact exchange falls from 100% at short range to 11% at long range, which is the inverse of the crystal's electronic permittivity, and is half way between at 0.4 Å. In our tests DD-RSH-CAM gives Cu₂O its measured gap, but makes those of CuCl, CuBr and CuI 0.5 to 0.8 eV too wide.", "As the Fermi level rises through the gap, the defect's charge goes from 0 to −1. (0/−1) lies 1.02 eV above the valence-band top and 0.68 eV below the conduction-band bottom. No positive state was found to be stable in the gap.", "Counting from the valence-band top, the study from r²SCAN's energies, in HSE06's gap of 1.2 eV, has (0/−1) shallow, about 0.08 eV from the valence-band top by a hydrogen-like model.", "At a charge of −1, it has 1 Al at 1.83 Å, 2 Cu at 1.96 Å and 1 In at 2.15 Å, where Se had 1 Al at 2.41 Å, 2 Cu at 2.42 Å and 1 In at 2.62 Å, and lies 0.3 Å off the site. At a charge of 0, with one unpaired electron and 87% of the atoms' spin on one Cu, it has 1 Al at 1.83 Å, 2 Cu at 1.96 Å and 1 In at 2.16 Å, where Se had 1 Al at 2.41 Å, 2 Cu at 2.42 Å and 1 In at 2.62 Å, and lies 0.3 Å off the site.", "At a charge of 0, DD-RSH-CAM leaves a force of 1.2 eV/Å, net of any in the perfect cell, on an atom, so that state might gain up to some tenths of an eV by relaxing.", "Another form of this crystal is 1 meV per atom lower, so this one may be unstable to a distortion that this supercell can't hold."]}, "run_times": {"this_property": ["Our DFT code, r²SCAN DFPT permittivity and Born charges with their ground state (8 atoms, 200 k-points, further k-points of its own for the field's response): 39 s on 16 vCPUs (AMD EPYC).", "Our DFT code, RPA@r²SCAN dielectric matrix at one q-point with its ground state (8 atoms, 4 k-points, 768 empty bands, 150 eV screening cutoff): 19 s on 16 vCPUs (Intel Xeon).", "Our DFT code, DD-RSH-CAM single point (8 atoms, 75 k-points): 1.9 min on 16 vCPUs (Intel Xeon).", "Our DFT code, DD-RSH-CAM's screened stand-in single point with band energies (8 atoms, 75 k-points, bands at 1 k-point): 47 s on 16 vCPUs (Intel Xeon).", "Our DFT code, r²SCAN single point (8 atoms, 75 k-points): 9 s on 4 vCPUs (Intel Xeon).", "Our DFT code, HSE06 single point with band energies (8 atoms, 75 k-points, bands at 1 k-point): 45 s on 16 vCPUs (Intel Xeon).", "Our DFT code, r²SCAN single point with band energies (8 atoms, 5×5×5 k-mesh, bands at 4 k-points): 9 s on 4 vCPUs (Intel Xeon).", "Our DFT code, r²SCAN DFPT permittivity and Born charges with their ground state (8 atoms, 75 k-points): 17 min on 4 vCPUs (Intel Xeon).", "Our DFT code, r²SCAN DFPT Γ-point phonons with their ground state (8 atoms, 75 k-points): 16 min on 16 vCPUs (Intel Xeon).", "pydefect, finite-size charge corrections, 8 runs: 2 to 3 s each on 4 vCPUs, summing to 18 s.", "Its runs, timed or not, include those on the perfect crystal, and the semilocal search for the defect's structures."]}}